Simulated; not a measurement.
{"formula": "Cs3K2ScF9", "space_group": "P-3m1", "property": "electric field gradients and quadrupole couplings", "method": {"name": "r²SCAN", "program": "dft", "known_error": "In our tests on 74 crystals, none a known magnet or with a U, 83 quadrupole couplings lay typically 10% from the measured ones, but small ones can be far off, and in four salts with nearly degenerate d orbitals Fe's Mössbauer splittings were mostly 1.6 to 3 times too large."}, "notes": ["The gradients are for atoms at rest. Vzz is the tensor's principal value of largest size. A coupling is the size of eQVzz/h, for the isotope's tabulated quadrupole moment Q (Stone, IAEA, INDC(NDS)-0833, 2021). A site's number counts its element's sites in the structure's order.", "The gradients are those of the magnetic state, whose order, uneven filling of the orbitals or slight distortion can give a site a gradient or an asymmetry that the structure's symmetry forbids. Where it makes a site's atoms differ, the largest is given. An NQR line leaves out the hyperfine field of that order, which would split it.", "The remaining notes are on the crystal's structure and ground state.", "r²SCAN can give a metal moments that are too large, or that the real one lacks, and can choose the wrong order."], "caution": "Some of these results are doubtful; see the notes after them.", "values": {"sites": {"Cs1": {"Vzz_1e21_V_per_m2": 2.29, "asymmetry": 0.0, "isotope": "133Cs", "quadrupole_coupling_size_MHz": 0.19, "highest_NQR_line_MHz": 0.041}, "Cs2": {"Vzz_1e21_V_per_m2": 1.31, "asymmetry": 0.0, "isotope": "133Cs", "quadrupole_coupling_size_MHz": 0.109, "highest_NQR_line_MHz": 0.023}, "K": {"Vzz_1e21_V_per_m2": -0.85, "asymmetry": 0.0, "isotope": "39K", "quadrupole_coupling_size_MHz": 1.24, "highest_NQR_line_MHz": 0.618}, "Sc": {"Vzz_1e21_V_per_m2": -0.02}, "F1": {"Vzz_1e21_V_per_m2": 15.9, "asymmetry": 0.11}, "F2": {"Vzz_1e21_V_per_m2": 1.42, "asymmetry": 0.02}}}, "structure": {"cell": {"a": 6.527, "c": 8.407}, "sites": [["Cs", "1a", 0, 0, 0], ["Cs", "2d", "1/3", "2/3", 0.3283], ["K", "2d", "1/3", "2/3", 0.7974], ["Sc", "1b", 0, 0, 0.5], ["F", "3e", 0.5, 0, 0], ["F", "6i", 0.1457, 0.8543, 0.6384]], "relaxed_in": "r²SCAN", "starting_structure": "a calculated one from the Alexandria database"}, "ground_state": {"method": "r²SCAN", "program": "dft", "energy_above_hull_meV_per_atom": 61, "magnetic_order": "ferromagnetic", "kind_of_order_is_decided_in_this_method": false}, "notes_on_the_results": {"notes": ["At Cs1, Cs2, K, F1 and F2, a coarser mesh of k-points may change the gradient by up to a quarter, or by 0.04 × 10²¹ V/m² where it is small.", "At Sc the asymmetry comes out as 0.00, with Vzz along c, and 45Sc's coupling and highest NQR line as 0.105 and 0.023 MHz. Only Vzz is given as a value, and it shows only that the gradient is near zero, since in a metal so small a one may be mostly the k-mesh's noise.", "The remaining notes are on the crystal's structure and ground state.", "The magnetic order is undecided, since the lowest states are too close to rank with confidence.", "The ground state's Fermi level lies less than 0.1 eV below a gap of about 7.4 eV, with 1 hole between them for every 15 atoms. The crystal's carriers and moments are those of holes in its anions' p bands. A functional without exact exchange spreads such holes too far, and so can a hybrid on the same symmetric structure. A real crystal would probably trap them, on single anions or in bonds between two, and not be a magnetic metal."]}, "run_times": {"this_property": ["r²SCAN single point with electric field gradients, 2 runs (15 atoms, spin-polarised): 44 s (800 k-points) and 44 s (288 k-points) on 16 vCPUs."]}}